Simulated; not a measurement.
{"formula": "Gd6WO12", "space_group": "R-3", "property": "pair of antisites", "of": {"defect": "Gd and W on each other's sites", "charge": 0}, "method": {"name": "r²SCAN supercell, relaxed in a fixed cell", "program": "dft", "known_error": "It wasn't checked against measurement; in our tests larger cells changed it by up to 0.52 eV, and may change it by more where the two atoms aren't neighbours or leave their sites."}, "notes": ["Two nearby atoms of unlike elements, from among Gd and W, were exchanged in an antiferromagnetic supercell of 114 atoms that repeats every 11.9 Å, and all atoms were relaxed in the fixed cell.", "Only the neutral defect was calculated, though in a crystal with a gap a charged one may cost less.", "The values leave out spin–orbit coupling.", "The remaining notes are on the crystal's structure and ground state.", "In a wide-gap oxide of Ti, V, Nb, Ta, Mo or W, the gap in r²SCAN is typically 0 to 15% below the measured edge of absorption, by our tests.", "With spin–orbit coupling a gap in r²SCAN is usually too narrow, so it needn't be nearer the real one than the gap without.", "r²SCAN can choose the wrong magnetic order, or give one to a crystal that really has none."], "values": {"energy_to_exchange_two_nearby_atoms_eV": 1.95}, "structure": {"cell": {"a": 9.896, "c": 9.472}, "sites": [["Gd", "18f", 0.044, 0.2558, 0.6448], ["W", "3a", 0, 0, 0], ["O", "18f", 0.0339, 0.2242, 0.4013], ["O", "18f", 0.0386, 0.1808, 0.8893]], "relaxed_in": "r²SCAN", "starting_structure": "a calculated one from the Materials Project"}, "ground_state": {"method": "r²SCAN", "program": "dft", "energy_above_hull_meV_per_atom": 0, "magnetic_order": "antiferromagnetic"}, "notes_on_the_results": {"notes": ["The cheapest pair is Gd–W (4.10 Å), whose exchange takes 1.95 eV.", "The mean distance to the atoms that were nearest to each site goes from 2.33 to 1.95 Å with W on Gd's site (6 O, which end at 1.89 to 2.08 Å) and from 1.94 to 2.30 Å with Gd on W's site (6 O, which end at 2.22 to 2.55 Å). The distances that shorten by 0.4 Å or more, to under 3.6 Å, are 2 O–W from 2.44 to 1.89 Å, 1 O–O from 3.28 to 2.56 Å, 2 O–O from 2.98 to 2.57 Å, 1 O–O from 3.14 to 2.59 Å, 1 O–O from 3.40 to 2.87 Å, 1 O–O from 3.74 to 2.91 Å and 3 more, which may include new bonds. In all, 2 O move by 0.6 Å.", "The exchanged atoms' moments: Gd +6.8 μB, against +6.8 on its own site. Each is counted in a sphere whose size follows the atom's shortest bond, so part of a change can come from that. The crystal's gap in r²SCAN is 3.26 eV, and the swap leaves no level deep in it, and no free electrons or holes. Its empty levels lie down to about 0.1 eV under the conduction band, and its filled levels lie up to about 0.2 eV above the valence band.", "A learned potential (PET-OMat) gave DFT its first guesses, and found no other low minimum by pushing the atoms around this pair, leaving aside any in which it goes back. Also relaxed: Gd–W (3.62 Å), 0.18 eV higher."]}, "run_times": {"this_property": ["The learned potential PET-OMat, relaxations of a supercell with an antisite pair (114 atoms, 2 defect positions): 2.0 min on 16 vCPUs (AMD EPYC).", "r²SCAN relaxation in a fixed cell, 3 runs (114 atoms, 4 k-points, spin-polarised, 6 steps): 2.1 to 2.2 min each on 16 vCPUs (AMD EPYC), summing to 6.5 min.", "r²SCAN single point, 7 runs (114 atoms, spin-polarised): from 71 s (4 k-points) to 3.2 min (12 k-points) on 16 vCPUs (AMD EPYC), summing to 11 min.", "r²SCAN single point, 2 runs (19 atoms, spin-polarised): 35 s (24 k-points) and 80 s (72 k-points) on 4 vCPUs (AMD EPYC).", "Together these used 5.3 vCPU-hours.", "Its runs, timed or not, include those on the perfect crystal."]}}